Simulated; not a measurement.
{"formula": "Na3CeAc2S6", "space_group": "C2/m", "property": "effective masses", "method": {"name": "r²SCAN+rVV10 without spin–orbit coupling or phonons, as the bare bands' conductivity masses, averaged over each edge's carriers at 300 K", "program": "The DFT code and BoltzTraP2 26.3.1"}, "notes": ["A carrier's mass is the harmonic mean over directions.", "The distance to the next band is the least at one k-point, among the states within 0.1 eV of the edge.", "A density-of-states mass is that of one band with both spins which would hold as many carriers.", "Spin–orbit coupling on its heavy atoms can change the masses markedly.", "The moments are held in their order, which a real crystal may have lost at 300 K. Another order, even of nearly the same energy, can halve or double a heavy mass.", "Values are capped at 50 mₑ. A heavier mass is only rough, and the interpolation's noise can make it far too light.", "Coordinates of k are in the reciprocal axes of the conventional cell.", "The remaining notes are on the crystal's structure and ground state.", "r²SCAN leaves the 4f electron of trivalent Ce at the Fermi level, which can make an insulator a metal. A partly filled 4f shell has several states in r²SCAN, and a calculation can end in one that is up to 0.1 eV per atom above the lowest.", "r²SCAN+rVV10 can choose the wrong magnetic order, or give one to a crystal that really has none."], "caution": "Some of these results are doubtful; see the notes after them.", "values": {"electron_mass_mₑ": 7.1, "electron_masses_by_direction_mₑ": {"at 4° from the normal to the bc plane": 6.1, "along b": 7.4, "at 4° from c": 8.0}, "electron_density_of_states_mass_mₑ": 4.8, "effective_density_of_conduction_states_at_300_K_per_cm3": 2.7e+20, "conduction_bottom_at": "zone-boundary point k = (0, 1, 0)", "distance_to_the_next_conduction_band_of_its_spin_eV": 0.0, "distance_to_the_conduction_bottom_of_the_other_spin_eV": 0.07, "hole_mass_mₑ": "over 50", "hole_masses_by_direction_mₑ": {"at 14° from [10−1]": "over 50", "along b": "over 50", "at 11° from [101]": "over 50"}, "hole_density_of_states_mass_mₑ": 20, "effective_density_of_valence_states_at_300_K_per_cm3": 2.2e+21, "valence_top_at": "Γ", "distance_to_the_next_valence_band_of_its_spin_eV": 1.98, "distance_to_the_valence_top_of_the_other_spin_eV": 1.97}, "structure": {"cell": {"a": 7.417, "b": 12.852, "c": 7.026, "beta": 110.57}, "sites": [["Na", "2a", 0, 0, 0], ["Na", "4g", 0, 0.3361, 0], ["Ce", "2d", 0, 0.5, 0.5], ["Ac", "4h", 0, 0.1669, 0.5], ["S", "4i", 0.2571, 0, 0.7403], ["S", "8j", 0.2426, 0.3385, 0.7437]], "relaxed_in": "r²SCAN+rVV10", "starting_structure": "a calculated one from the Alexandria database"}, "ground_state": {"method": "r²SCAN+rVV10", "program": "dft", "energy_above_hull_meV_per_atom": 8, "magnetic_order": "ferromagnetic", "kind_of_order_is_decided_in_this_method": false}, "notes_on_the_results": {"notes": ["The valence band comes within 0.02 eV of its top at the zone-boundary point k = (0, 1, 0) too.", "Holes, whose edge lies at Γ: 450 mₑ at 14° from [10−1], 870 along b and 990 at 11° from [101], with a harmonic mean of 690. Their band comes within 0.02 eV of that edge at the zone-boundary point k = (0, 1, 0), where the gap counts as direct. Their density-of-states mass, that of one band with both spins which would hold as many carriers as all their valleys do, is 19.9 mₑ. At the edge's own wavevector, the next band of its spin lies 2.01 eV lower. Among the states within 0.1 eV of the edge, that vertical distance falls to about 1.98 eV. The other spin's edge lies about 1.97 eV lower.", "The gap of these bands, 1.01 eV, is well under HSE06's, 3.12, so their edges may be other states than the real ones, or have other shapes.", "The conduction band may be cerium's 4f, which r²SCAN misplaces.", "The remaining notes are on the crystal's structure and ground state.", "The magnetic order is undecided, since the lowest states are too close to rank with confidence. The spins lie 7.0 Å or more apart and hardly couple, so they would be paramagnetic at all but the lowest temperatures.", "Beside the open 4f shell of trivalent Ce, the gap in r²SCAN+rVV10 usually opens at the 4f levels, and one of this size was typically a third of HSE06's in our tests."], "on_the_method": {"known_error": "We have no test on magnets or on bands as narrow as its electrons' and holes', whose masses depend strongly on the functional, and whose real carriers often hop as small polarons."}}, "run_times": {"this_property": ["r²SCAN+rVV10 single point with band energies, 5 runs (12 atoms, 120 k-points, spin-polarised): from 28 s (bands at 55 k-points) to 1.9 min (bands at 259 k-points) on 16 vCPUs, summing to 5.2 min.", "BoltzTraP2, band interpolation and Boltzmann transport (12 atoms, 8 bands, 545 irreducible k-points): 6 s on 4 vCPUs (AMD EPYC).", "Together these used 84 vCPU-minutes."]}}